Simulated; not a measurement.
{"property": "XPS core-level shifts at a defect", "host": "monoclinic HfO₂", "formula": "HfO2", "space_group": "P2_1/c", "defect": "an interstitial N next to an interstitial N", "symbol": "N_i–N_i(+2)", "charge": 2, "series": ["Core-level shifts of N in monoclinic HfO₂", "Core-level shifts of the host's atoms around an interstitial guest next to an interstitial N in monoclinic HfO₂"], "method": "Every value is calculated by DFT, and not measured, in the plane-wave PAW program VASP 6.6.1. The cell has 144 sites, on a lattice from r²SCAN in our DFT code, with one mean-value k-point, a cutoff of 410 eV and the PAW files Hf_sv_GW, N and O. The start is the lowest state of this charge in an earlier search of many sites, shapes and spins, in r²SCAN and HSE06. Its relaxation is in the meta-GGA r²SCAN, as a closed shell. That state's bonds, charges and core levels are used to choose at most three atoms, within 5.5 Å of the defect. On that structure, r²SCAN, the screened hybrid HSE06 and the GGA PBEsol give each one's binding energy as the difference of two total energies (ΔSCF), without and with a whole core hole. Its electron leaves the cell, the valence electrons relax, and the atoms and the other core electrons are held. The hole has no spin, and there is no spin–orbit coupling. Such an energy holds a constant of the PAW file, so only its shift is given, from a reference in the same supercell. Our own code aligns each cell with the perfect one by its far atoms' core levels, and takes out the potential of a charged defect's images, as Kumagai and Oba's point charges (Phys. Rev. B 89, 195205) in the crystal's calculated static permittivity. Bader charges are from critic2, with the smooth valence density summed in the whole density's basins, so they can differ from all-electron ones. The warm-ups start from neutral atoms' density, which in a charged cell draws a harmless warning from VASP's mixer (BRMIX).", "definitions": "A positive shift is to a higher binding energy. It's that between two peaks of one sample, with one Fermi level, in the limit of few defects. A defect that moves the Fermi level also moves all the peaks together, which isn't counted. A charged defect's own potential is counted, with no screening by free carriers or by a nearby defect of the other sign. The initial-state part is from the Kohn–Sham core level in the ground state, and the screening part is the rest, which is negative where the electrons screen the hole better than at the reference. The final state is the one that an SCF with a closed shell reached, and there are no satellites, widths or intensities. Few atoms lie beside a dilute defect, so a shift doesn't show that its peak could be seen. A small v is a vacancy.", "lab_check": "This method missed its lab check, whose mark was a mean miss of 25%. On 36 shifts of a host's atom with one or two known bonds changed, r²SCAN's mean miss was 0.63 eV, or 56% of the measured shifts' mean size (59% in HSE06 and 52% in PBEsol). Of the 34 that were measured at 0.3 eV or more, it gave 33 the right sign and 1 almost no shift, but it gave the smaller shift of Si–H in silicon the wrong sign. All are lines of O, C, Si, Ge or As, so no metal's line was checked, and none was measured at a lone defect in a bulk crystal. They are of the same bond at a surface, at an interface or in a film, where its strain, screening and charge differ. Our shift was too large in 13 of the 14 where our defect was charged (mostly O–H), and too small in 15 of the 22 where it was neutral. On 6 shifts between two forms of a guest, mostly in heavily doped or implanted samples, r²SCAN's mean miss was 2.55 eV (89%), with every sign right. Most of that miss is from two shifts in SiO₂ between forms of opposite charge, which it made about 2.5 times too large.", "known_error": "In our tests in r²SCAN, a cell about twice as large moved 35 shifts at 16 charged defects by a mean 0.02 eV (1.5% of their mean size) and at most 0.08, and 12 shifts at 6 neutral ones by a mean 0.04 eV (6%) and at most 0.15, at a deep defect in silicon. A cutoff of 600 eV with harder PAW files for the light elements moved 20 shifts by a mean 0.01 eV (0.7%). Like atoms' core levels in the perfect cells differ by up to 0.04 eV, and mostly by under 0.01, so a shift of under 0.1 eV means little. Searching 61 defects again, with three times the random moves, found a lower state at 7 of their 183 stable charges (4%).", "notes": ["In our tests on a few gas molecules, this PAW file for Hf, with its frozen core, made Hf 4f shifts from the HfO₂ molecule's line about 0.3 eV (19%) larger than all-electron ΔSCF's in PySCF."], "lines": [{"line": "N 1s", "atom": "N1", "which": "the defect's own N", "neighbours_in_r²SCAN": "1 N at 1.22 Å, 1 O at 1.36 Å and 3 Hf at 2.30 to 2.95 Å", "Bader_charge_in_r²SCAN_e": 0.1, "against": "the line of N_O(-1) in the same crystal", "shift_eV": {"r²SCAN": 7.63, "HSE06": 7.95, "PBEsol": 7.18}, "agreement_between_methods": "The three methods agree on the sign. They span 0.77 eV, or 10% of their mean size.", "parts_in_r²SCAN_eV": {"initial_state": 7.15, "screening": 0.48}, "alignment_and_images_included_in_r²SCAN_eV": 0.67, "reference_sites_in_r²SCAN": [{"neighbours": "4 Hf at 2.10 to 2.17 Å and 4 O at 2.57 to 2.70 Å", "Bader_charge_e": -1.7}]}, {"line": "O 1s", "atom": "O3", "which": "the O whose bonds the defect changes most, or one of several such, which is on or near a site of its own, 1.3 Å from the nearest part of the defect", "neighbours_in_r²SCAN": "1 N at 1.31 Å and 3 Hf at 2.12 to 2.72 Å", "Bader_charge_in_r²SCAN_e": -0.77, "against": "the line of O on the same kind of site in the perfect crystal", "note": "With the hole the far atoms feel only part of the charge that they do of a hole in the perfect crystal (61% in r²SCAN and 74% in PBEsol). So some charge may have fallen towards that hole, or another final state may lie close by, and this shift is less sure.", "shift_eV": {"r²SCAN": 3.72, "HSE06": 3.87, "PBEsol": 3.58}, "shift_from_the_mean_line_of_all_its_sites_eV": {"r²SCAN": 3.47, "HSE06": 3.61, "PBEsol": 3.34}, "agreement_between_methods": "The three methods agree on the sign. They span 0.29 eV, or 8% of their mean size.", "parts_in_r²SCAN_eV": {"initial_state": 3.41, "screening": 0.31}, "alignment_and_images_included_in_r²SCAN_eV": 0.49, "reference_sites_in_r²SCAN": [{"share": 0.5, "neighbours": "4 Hf at 2.14 to 2.25 Å", "Bader_charge_e": -1.35, "shift_from_the_mean_eV": 0.24}, {"is_this_atom's": true, "share": 0.5, "neighbours": "3 Hf at 2.04 to 2.14 Å", "Bader_charge_e": -1.29, "shift_from_the_mean_eV": -0.24}]}, {"line": "Hf 4f", "atom": "Hf12", "which": "the Hf whose bonds the defect changes most, or one of several such, which is on or near a site of its own, 2.7 Å from the nearest part of the defect", "neighbours_in_r²SCAN": "7 O at 2.00 to 2.24 Å and 2 N at 2.74 to 2.82 Å", "Bader_charge_in_r²SCAN_e": 2.59, "against": "the line of Hf in the perfect crystal", "shift_eV": {"r²SCAN": 0.66, "HSE06": 0.69, "PBEsol": 0.61}, "agreement_between_methods": "The three methods agree on the sign. They span 0.08 eV, or 12% of their mean size.", "parts_in_r²SCAN_eV": {"initial_state": 0.68, "screening": -0.02}, "alignment_and_images_included_in_r²SCAN_eV": 0.48, "reference_sites_in_r²SCAN": [{"neighbours": "7 O at 2.04 to 2.25 Å", "Bader_charge_e": 2.65}]}], "structure_in_r²SCAN": {"shape": "One N lies between the sites, with 1 N at 1.22 Å, 1 O at 1.36 Å and 3 Hf at 2.30 to 2.95 Å. One N lies 0.86 Å from a 3-fold site of O, with 1 N at 1.22 Å, 1 O at 1.31 Å and 4 Hf at 2.12 to 2.94 Å. Those two atoms are 1.22 Å apart. Of the host's other atoms, these have drawn apart: Hf–O from 2.04 to 2.72 Å. The site of O that holds N and O is of kind 2 of 2, which has 3 Hf at 2.04 to 2.14 Å in the perfect crystal.", "largest_force_eV_per_Å": 0.03, "triplet_above_the_closed_shell_at_this_structure_and_k_point_eV": 3.03, "nearest_and_most_shifted_atoms": {"columns": "atom, x, y and z (Å from the defect's middle), Bader charge (e), and initial-state shift (eV; Hf 4f, N 1s and O 1s) from its own site in the perfect crystal, or for one of the defect's own atoms from its reference", "rows": ["N1 0.003 0.498 -0.356 +0.10 +7.15", "N2 -0.003 -0.498 0.356 +0.01 +7.10", "O3 -0.727 -0.622 1.444 -0.77 +3.41", "O4 -0.701 1.579 0.076 -0.84 +3.87", "Hf5 1.035 -2.348 0.299 +2.60 +0.35", "Hf6 1.273 0.090 -2.225 +2.65 +0.37", "O7 2.026 1.606 -0.772 -1.32 +0.28", "O8 -0.431 1.251 -2.556 -1.27 +0.40", "O9 0.282 -1.676 -1.749 -1.29 +0.05", "O10 1.816 -1.070 2.042 -1.35 +0.52", "O11 2.471 -0.988 -0.573 -1.35 +0.31", "Hf12 -2.448 0.545 1.033 +2.59 +0.68", "O13 -0.827 -3.112 0.147 -1.28 +0.53", "O14 1.441 1.599 1.839 -1.36 +0.53", "O15 -2.700 -0.928 -0.492 -1.36 +0.46", "Hf16 0.416 0.129 3.178 +2.65 +0.68", "O17 -3.144 1.611 -0.694 -1.35 +0.75", "O18 -3.202 -1.005 2.154 -1.32 +0.70", "O19 2.015 -3.717 -0.816 -1.32 +0.72", "O20 -3.790 1.715 1.939 -1.32 +0.69"]}, "references": {"N_O(-1)": "One N lies on a 4-fold site of O, with 4 Hf at 2.10 to 2.17 Å and 4 O at 2.57 to 2.70 Å. The site of O that holds N is of kind 1 of 2, which has 4 Hf at 2.14 to 2.25 Å in the perfect crystal."}, "primitive_cell_Å": ["5.1136 0.0000 -0.0068", "0.0000 5.1816 0.0000", "-0.8647 0.0000 5.2237"], "supercell_matrix": [[-1, 2, -1], [1, 2, 1], [2, -1, -1]], "nearest_image_Å": 12.4}, "run_times": ["r²SCAN relaxation in VASP, with core levels and a triplet's single point, 2 runs (144 to 146 atoms): 472 to 717 s each on 16 vCPUs (AMD EPYC).", "r²SCAN relaxation of the perfect cell in VASP, with core levels and Bader charges (144 atoms): 341 s on 16 vCPUs (AMD EPYC).", "r²SCAN single point in VASP, and its Bader charges in critic2, 3 runs (144 to 146 atoms): 270 to 363 s each on 16 vCPUs (AMD EPYC, Intel Xeon).", "r²SCAN single points without a core hole and with each, in VASP, from a semilocal warm-up, 4 runs (144 to 146 atoms): 404 to 891 s each on 16 vCPUs (AMD EPYC).", "HSE06 single point without a core hole, in VASP, from a semilocal warm-up, 3 runs (144 to 146 atoms): 1,096 to 1,625 s each on 16 vCPUs (AMD EPYC, Intel Xeon).", "HSE06 single point with a core hole, in VASP, from a semilocal warm-up, 7 runs (144 to 146 atoms): 1,254 to 2,183 s each on 16 vCPUs (AMD EPYC, Intel Xeon).", "PBEsol single points without a core hole and with each, in VASP, from a semilocal warm-up, 4 runs (144 to 146 atoms): 370 to 587 s each on 16 vCPUs (AMD EPYC).", "PBEsol single point without a core hole, in VASP, from a semilocal warm-up (144 atoms): 222 s on 16 vCPUs (AMD EPYC)."]}